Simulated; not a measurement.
{"formula": "Ag5Au3S4", "space_group": "P1", "property": "band gap under pressure", "method": {"name": "r²SCAN, from cells of slightly less and more volume with the shape and atoms relaxed, at 0 K", "program": "dft", "known_error": "In our tests of r²SCAN on nine mostly stiff crystals without moments, the gap's dE/d ln V was on average 1.0 eV from the measured one and its dE/dP 7 meV per GPa, though a soft crystal's error per GPa can be many times that."}, "notes": ["The slopes leave out spin–orbit coupling, which can change them.", "The remaining notes are on the crystal's structure and ground state.", "r²SCAN puts Cu's and Ag's filled d levels too high, so such a compound's gap is typically 0.6 to 1.1 eV too narrow, and can close."], "caution": "Some of these results are doubtful; see the notes after them.", "values": {"gap_slope_with_pressure_meV_per_GPa": null, "gap_slope_with_log_volume_eV": null, "least_direct_gap_slope_with_log_volume_eV": null, "hydrostatic_bulk_modulus_GPa": null}, "structure": {"cell": {"a": 4.691, "b": 4.791, "c": 12.997, "alpha": 90.72, "beta": 89.98, "gamma": 111.44}, "sites": [["Ag", "1a", 0, 0, 0], ["Ag", "1a", -0.0412, 0.8709, 0.2258], ["Ag", "1a", 0.4368, 0.0564, 0.7531], ["Ag", "1a", 0.3983, 0.4223, 0.1491], ["Ag", "1a", 0.7202, 0.3256, 0.5057], ["Au", "1a", 0.2222, 0.5608, 0.8968], ["Au", "1a", 0.2748, 0.5185, 0.6311], ["Au", "1a", 0.2321, 0.5764, 0.3703], ["S", "1a", 0.4575, 0.8755, 0.0335], ["S", "1a", 0.5867, 0.782, 0.4997], ["S", "1a", 0.9972, 0.2244, 0.764], ["S", "1a", 0.8635, 0.3335, 0.2466]], "relaxed_in": "r²SCAN", "starting_structure": "a calculated one from the Materials Project"}, "ground_state": {"method": "r²SCAN", "program": "dft", "energy_above_hull_meV_per_atom": 35, "band_gap_eV": 1.28, "band_gap_with_spin_orbit_eV": 1.25, "magnetic_order": "none"}, "notes_on_the_results": {"notes": ["Under pressure the cell's shape doesn't follow smoothly, so the numbers that follow may be far off, and don't count as results. With 2% less and more volume (steps of 0.02 in ln V), and the shape and atoms relaxed, the pressure changes by +1.06 and −1.00 GPa, which is a bulk modulus of 51.6 GPa. Each 1% of volume changes a by 0.54%, b by 0.11% and c by 0.99%, and the angles too. The r²SCAN gap changes by +33 meV when squeezed and by −53 meV when stretched. Those make no single slope. The squeezed side alone gives a dE/d ln V of −1.66 eV and the stretched side −2.65, and neither counts as a result. The least direct gap changes by +43 meV when squeezed and by −68 meV when stretched. Those make no single slope. The squeezed side alone gives a dE/d ln V of −2.16 eV and the stretched side −3.38, and neither counts as a result.", "The remaining notes are on the crystal's structure and ground state.", "The crystal's relaxation moved far from the starting structure.", "Started from a learned potential's guess instead, DFT relaxes the crystal into another form, with space group C2 and 23.47 Å³ per atom, which is 18 meV per atom lower, and which the energy above the hull doesn't count.", "Learned potentials relaxed some other structures of this formula and put them higher, and DFT didn't calculate them, so one may still be lower."]}, "run_times": {"this_property": ["r²SCAN relaxation in a fixed cell, 11 runs (12 atoms, 160 k-points): from 51 s (4 steps) to 2.6 min (13 steps) on 16 vCPUs (AMD EPYC), summing to 14 min.", "r²SCAN single point with band energies, 3 runs (12 atoms, 40 k-points): from 12 s to 13 s (both of those: bands at 56 k-points) on 16 vCPUs (AMD EPYC), summing to 38 s.", "Together these used 3.8 vCPU-hours."]}}